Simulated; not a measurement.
{"formula": "LaAlBi2", "space_group": "P6/mmm", "property": "band gap", "method": {"name": "HSE06, without phonons or spin–orbit coupling, but for the values that name the coupling", "program": "dft", "known_error": "In our tests HSE06 closed several narrow gaps, of up to 0.3 eV, and an optical one of 0.75 eV. A zero can also be false where the real crystal has a lower symmetry."}, "structure": {"cell": {"a": 13.76, "c": 4.336}, "sites": [["La", "6l", 0.2266, 0.4532, 0], ["Al", "6j", 0.185, 0, 0], ["Bi", "1b", 0, 0, 0.5], ["Bi", "2d", "1/3", "2/3", 0.5], ["Bi", "3f", 0.5, 0, 0], ["Bi", "6k", 0.3258, 0, 0.5]], "relaxed_in": "r²SCAN+rVV10", "starting_structure": "a guess, made by putting other elements into another crystal's structure, and relaxing or resizing it with learned potentials"}, "values": {"band_gap_eV": 0.0, "band_gap_with_spin_orbit_eV": 0.0}, "ground_state": {"method": "r²SCAN+rVV10", "program": "dft", "energy_above_hull_meV_per_atom": 42, "band_gap_eV": 0.0, "band_gap_with_spin_orbit_eV": 0.0, "magnetic_order": "none"}, "notes_on_the_results": {"notes": ["When HSE06 is made self-consistent with spin–orbit coupling, there is still no gap."]}, "run_times": {"this_property": ["HSE06 single point with band energies (24 atoms, 24 k-points, bands at 8 k-points): 48 s on 32 vCPUs (AMD EPYC).", "r²SCAN+SOC single point with band energies (24 atoms, 72 k-points, with a search for the band edges over many further k-points): 59 s on 16 vCPUs (AMD EPYC).", "HSE06+SOC single point with band energies (24 atoms, 24 k-points, bands at 2 k-points): 13 min on 8 vCPUs (AMD EPYC).", "r²SCAN single point (24 atoms, 24 k-points): 12 s on 4 vCPUs (AMD EPYC).", "r²SCAN single point (24 atoms, 192 k-points): 13 s on 16 vCPUs (AMD EPYC).", "r²SCAN single point with band energies (24 atoms, 81 k-points, bands at 64 k-points): 21 s on 16 vCPUs (AMD EPYC).", "Together these used 2.6 vCPU-hours."]}}